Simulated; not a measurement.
{"formula": "BaSi2", "space_group": "Pnma", "property": "Bader charges", "method": {"name": "r²SCAN, with Bader's analysis of the density", "program": "our DFT code", "known_error": "In our tests on over 100 crystals, our DFT code's and VASP's mean charges of an element differed by 0.01 e in the median, and by about 0.3 e at most, in perchlorates, where our DFT code's match a calculation with all the electrons."}, "notes": ["Sites are numbered by element in the order of the structure's list, and are given only where an element's atoms differ by 0.05 e or more.", "A Bader charge is not an oxidation state: in a salt it's usually smaller, and in an alloy it also counts how the atoms share the space.", "Our own script averages the atoms' charges, and gives any maximum of the density on a bond between two like atoms of a non-metal or metalloid to those atoms."], "values": {"mean_charges_e": {"Ba": 1.34, "Si": -0.67}, "charges_of_unlike_sites_e": {"Si1": -0.72, "Si2": -0.54, "Si3": -0.71}, "mean_basin_volumes_Å3": {"Ba": 28.9, "Si": 29.8}}, "structure": {"cell": {"a": 9.021, "b": 6.762, "c": 11.601}, "sites": [["Ba", "4c", 0.0141, 0.25, 0.1923], ["Ba", "4c", 0.3418, 0.25, 0.9048], ["Si", "4c", 0.1981, 0.25, 0.4666], ["Si", "4c", 0.4141, 0.25, 0.5897], ["Si", "8d", 0.1947, 0.0734, 0.6445]], "relaxed_in": "r²SCAN", "starting_structure": "a calculated one from the Materials Project"}, "ground_state": {"method": "r²SCAN", "program": "our DFT code", "energy_above_hull_meV_per_atom": 0, "magnetic_order": "none"}, "notes_on_the_results": {"notes": ["The remaining notes are on the crystal's structure and ground state.", "At its size, the gap in r²SCAN is typically 20 to 40% too narrow, by our tests, and can be under half the real one."]}, "run_times": {"this_property": ["Our DFT code, r²SCAN single point with Bader charges (24 atoms, 60 k-points): 17 s on 16 vCPUs (AMD EPYC)."]}}